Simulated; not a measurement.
{"formula": "Cu(O2)F3", "space_group": "P2/m", "property": "band gap and magnetic moments under pressure", "method": {"name": "r²SCAN+rVV10, from cells of slightly less and more volume with the shape and atoms relaxed, at 0 K", "program": "dft", "known_error": "In our tests of r²SCAN on nine mostly stiff crystals without moments, the gap's dE/d ln V was on average 1.0 eV from the measured one and its dE/dP 7 meV per GPa, though a soft crystal's error per GPa can be many times that, and those tests say nothing of a magnet's slopes."}, "notes": ["Its molecules, chains or layers are only weakly bound to one another, so the modulus, and any slope per GPa, is rough.", "The remaining notes are on the crystal's structure and ground state.", "Without a U, the gap in r²SCAN+rVV10 of a compound with moments on an open d shell can be several times too narrow.", "r²SCAN+rVV10 can choose the wrong magnetic order, or give one to a crystal that really has none."], "caution": "Some of these results are doubtful; see the notes after them.", "values": {"gap_slope_with_pressure_meV_per_GPa": 22.5, "gap_slope_with_log_volume_eV": -0.56, "least_direct_gap_slope_with_log_volume_eV": -0.65, "log_moment_slope_with_log_volume": 0.14, "hydrostatic_bulk_modulus_GPa": 24.9}, "structure": {"cell": {"a": 3.765, "b": 2.898, "c": 6.65, "beta": 96.1}, "sites": [["Cu", "1a", 0, 0, 0], ["O", "2m", 0.3454, 0, 0.5116], ["F", "1d", 0.5, 0, 0], ["F", "2n", 0.0374, 0.5, 0.1875]], "relaxed_in": "r²SCAN+rVV10", "starting_structure": "a calculated one from the Alexandria database"}, "ground_state": {"method": "r²SCAN+rVV10", "program": "dft", "energy_above_hull_meV_per_atom": 26, "band_gap_eV": 0.29, "magnetic_order": "antiferromagnetic"}, "notes_on_the_results": {"notes": ["With 1% less and more volume (steps of 0.01 in ln V), and the shape and atoms relaxed, in the same magnetic order, the pressure changes by +0.26 and −0.24 GPa, which is a bulk modulus of 24.9 GPa. Each 1% of volume changes a by 0.06%, b by 0.08% and c by 0.85%, and the angles too.", "The r²SCAN+rVV10 gap changes by +5 meV when squeezed and by −6 meV when stretched, so dE/d ln V is −0.56 eV and dE/dP is 22.5 meV per GPa.", "The least direct gap changes by +6 meV when squeezed and by −7 meV when stretched, so its dE/d ln V is −0.65 eV and its dE/dP is 26.3 meV per GPa.", "The integral of the spin density's size, which is 0.57 μB per atom, changes by −0.14% when squeezed and by +0.14% when stretched, so d ln m/d ln V is 0.14.", "A slope of under 1 eV in the volume is within the method's error, so even its sign is unsure.", "The remaining notes are on the crystal's structure and ground state.", "The crystal's relaxation began in space group P-1 with 6 atoms in the primitive cell, and ended within 0.03 Å of the higher symmetry of space group P2/m."]}, "run_times": {"this_property": ["r²SCAN+rVV10 relaxation in a fixed cell, 7 runs (12 atoms, 300 k-points, spin-polarised): from 16 s (1 step) to 26 s (5 steps) on 16 vCPUs (AMD EPYC), summing to 2.5 min.", "r²SCAN+rVV10 single point with band energies, 3 runs (12 atoms, 300 k-points, bands at 271 k-points, spin-polarised): 14 to 18 s each on 16 vCPUs (AMD EPYC), summing to 49 s.", "Together these used 53 vCPU-minutes."]}}